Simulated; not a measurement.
{"formula": "SrMg30MnO32", "space_group": "P4/mmm", "property": "effective masses", "method": {"name": "r²SCAN+U without spin–orbit coupling or phonons, as the bare bands' conductivity masses, averaged over each edge's carriers at 300 K", "program": "The DFT code and BoltzTraP2 26.3.1"}, "notes": ["A carrier's mass is the harmonic mean over directions.", "The distance to the next band is the least at one k-point, among the states within 0.1 eV of the edge.", "A density-of-states mass is that of one band with both spins which would hold as many carriers.", "The moments are held in their order, which a real crystal may have lost at 300 K. Another order, even of nearly the same energy, can halve or double a heavy mass.", "Values are capped at 50 mₑ. A heavier mass is only rough, and the interpolation's noise can make it far too light.", "The calculated cell is nearly 32 copies of a smaller one. That folds the bands, so the next band can be the same one, brought from another wavevector.", "These masses can depend strongly on the U, and with the same U two codes differed by a quarter in one of our tests. Real carriers in such a crystal may hop as small polarons, which are left out.", "The remaining notes are on the crystal's structure and ground state.", "In our tests on oxides of divalent Mn or Ni, the gap in r²SCAN with a U was mostly too narrow, by up to 1.8 eV.", "r²SCAN+U can choose the wrong magnetic order, or give one to a crystal that really has none."], "caution": "Some of these results are doubtful; see the notes after them.", "values": {"electron_mass_mₑ": 0.37, "electron_density_of_states_mass_mₑ": 0.24, "effective_density_of_conduction_states_at_300_K_per_cm3": 2.9e+18, "distance_to_the_next_conduction_band_of_its_spin_eV": 1.1, "distance_to_the_conduction_bottom_of_the_other_spin_eV": 0.07, "hole_mass_mₑ": 38, "hole_masses_by_direction_mₑ": {"in the ab plane": 26, "along c": "over 50"}, "hole_density_of_states_mass_mₑ": 8.2, "effective_density_of_valence_states_at_300_K_per_cm3": 5.9e+20, "distance_to_the_next_valence_band_of_its_spin_eV": 0.14, "distance_to_the_valence_top_of_the_other_spin_eV": 1.94}, "structure": {"cell": {"a": 8.512, "c": 8.513}, "sites": [["Sr", "1a", 0, 0, 0], ["Mg", "1b", 0, 0, 0.5], ["Mg", "1d", 0.5, 0.5, 0.5], ["Mg", "2e", 0, 0.5, 0.5], ["Mg", "2f", 0, 0.5, 0], ["Mg", "4j", 0.2541, 0.2541, 0], ["Mg", "4k", 0.2505, 0.2505, 0.5], ["Mg", "8s", 0.2551, 0, 0.2552], ["Mg", "8t", 0.2495, 0.5, 0.2516], ["Mn", "1c", 0.5, 0.5, 0], ["O", "2g", 0, 0, 0.2705], ["O", "2h", 0.5, 0.5, 0.2575], ["O", "4i", 0, 0.5, 0.2547], ["O", "4l", 0.2699, 0, 0], ["O", "4m", 0.2535, 0, 0.5], ["O", "4n", 0.2469, 0.5, 0], ["O", "4o", 0.2501, 0.5, 0.5], ["O", "8r", 0.25, 0.25, 0.2498]], "relaxed_in": "r²SCAN+U (U = 1.7 eV on Mn)", "starting_structure": "a calculated one from the Materials Project"}, "ground_state": {"method": "r²SCAN+U", "program": "dft", "energy_above_hull_meV_per_atom": 47, "magnetic_order": "ferromagnetic", "kind_of_order_is_decided_in_this_method": false}, "notes_on_the_results": {"notes": ["Holes: 25.5 mₑ in the ab plane and 4700 along c, with a harmonic mean of 38.2. Their density-of-states mass, that of one band with both spins which would hold as many carriers as all their valleys do, is 8.21 mₑ. At the edge's own wavevector, the next band of its spin lies 0.24 eV lower. Among the states within 0.1 eV of the edge, that vertical distance falls to about 0.14 eV. The other spin's edge lies about 1.94 eV lower.", "The remaining notes are on the crystal's structure and ground state.", "The magnetic order is undecided, since the lowest states are too close to rank with confidence. The spins lie 8.5 Å or more apart and hardly couple, so they would be paramagnetic at all but the lowest temperatures.", "The gap depends on the order: in r²SCAN+U and on the same k-points, another state, with opposed spins and no net moment, has a gap that is 0.06 eV wider."], "on_the_method": {"known_error": "We have no test on magnets or on bands as narrow as its holes', whose masses depend strongly on the functional and the U, and whose real carriers often hop as small polarons."}}, "run_times": {"this_property": ["r²SCAN+U single point with band energies, 7 runs (64 atoms, 54 k-points, spin-polarised): from 27 s (bands at 18 k-points) to 4.7 min (bands at 160 k-points) on 16 vCPUs, summing to 19 min.", "BoltzTraP2, band interpolation and Boltzmann transport (64 atoms, 4 bands, 98 irreducible k-points): 3 s on 4 vCPUs (AMD EPYC).", "Together these used 5.1 vCPU-hours."]}}